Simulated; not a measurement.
{"title": "In dissolved in ZrB₂", "series": ["Guests in ZrB₂, between the sites", "Guests in ZrB₂, on the B site", "Guests in ZrB₂, on the Zr site", "In in conducting borides, oxides and phosphides, between the sites", "In in conducting borides, oxides and phosphides, on a metal's site", "In in conducting borides, oxides and phosphides, on a non-metal's site"], "method": "Plane-wave PAW DFT in our DFT code, in a neutral periodic cell of the ideal crystal, of fixed size, at 0 K, with no zero-point energy or spin–orbit coupling. The learned potentials PET-MAD-S 1.6 and PET-OMat-S 1.0 proposed starting structures, and give none of the values. r²SCAN relaxed them with quicker settings: a 2×2×2 k-mesh, a smearing of 0.2 eV, coarser grids, larger cores for a host's late metals, and plane waves that fade out around 390 eV. r²SCAN's energies are single points at those structures, on a 5×5×5 mesh (interpolated from a coarser one) with that cutoff at 390 eV and a search for lower electronic and magnetic states, and are extrapolated from a smearing of 0.1 eV to none. PBEsol, RPBE and optB86b-vdW gave single points on the coarse mesh, with spin only where r²SCAN has moments and with those structures stretched to each one's own lattice, and take r²SCAN's correction for the mesh.", "definitions": "A solution energy is that of putting one guest atom in the crystal, and is positive where that costs energy. The guest comes from body-centred tetragonal In. A removed host atom goes to a reservoir at either of two limits. Each is where the host meets that pure element (hexagonal close-packed Zr; α-rhombohedral B) or, if that comes first, where the other element's vacancies cost nothing. Each method has its own limits, which are named as in r²SCAN. These are outer bounds, which ignore antisites, the host's other compounds and any that the guest would form. A relaxation volume is by how much the defect would swell the crystal at a fixed shape (which the bulk modulus also assumes), from the cell's pressure. The strain energy is roughly what that swelling would take off the solution energy, and hasn't been taken off. A route's highest saddle includes the making of any vacancy, and so is its activation energy in equilibrium, along its easiest direction. Routes and sites that aren't listed aren't compared, and may be lower.", "known_errors": "These solution energies haven't been checked against measurements. Interstitials' barriers in compounds haven't been checked against measurements. In compounds, activation energies were on average 51% off the measured ones, and 9 of 10 were too high. That misses our mark for the values. In tests, a final mesh 1.6 times as dense moved 9 solution energies by 0.03 eV on average (0.9% of their size, and 0.06 eV at most). Cells of twice the size moved 15 solution energies by 0.05 eV on average (1.4% of their size, and 0.19 eV at most). VASP in our DFT code's place moved 9 solution energies by 0.01 eV on average (0.3% of their size, and 0.03 eV at most).", "doubts": ["Some of these results are doubtful; see the notes after them."], "host": {"name": "ZrB₂", "structure": "AlB₂ type", "space_group": "P6/mmm (191)", "r²SCAN lattice constants, Å": [3.168, 3.168, 3.551], "r²SCAN bulk modulus, GPa": 243, "supercell": "192 sites, at least 12.67 Å from their images", "formation energy, eV per atom": {"r²SCAN": -1.07, "PBEsol": -1.08, "RPBE": -1.0, "optB86b-vdW": -1.05}, "r²SCAN mean Bader charges, e": {"Zr": 1.65, "B": -0.83}, "r²SCAN chemical potentials, in eV from the pure elements'": {"Zr-rich": {"Zr": 0.0, "B": -1.6}, "B-rich": {"Zr": -3.2, "B": 0.0}}}, "sites": {"on the Zr site": {"solution energy, eV": {"against pure Zr": {"r²SCAN": 5.68, "PBEsol": 5.72, "RPBE": 5.67, "optB86b-vdW": 5.73}, "Zr-rich": {"r²SCAN": 5.68, "PBEsol": 5.72, "RPBE": 5.67, "optB86b-vdW": 5.73}, "B-rich": {"r²SCAN": 2.48, "PBEsol": 2.48, "RPBE": 2.68, "optB86b-vdW": 2.58}}, "agreement": "r²SCAN, PBEsol, RPBE and optB86b-vdW put its value against pure Zr from 5.67 to 5.73 eV, a spread of 1% of r²SCAN's value.", "in r²SCAN": {"guest's nearest atoms' distances, Å": {"B": [2.58, 2.58, 2.58, 2.58, 2.58, 2.58, 2.58, 2.58, 2.58, 2.58, 2.58, 2.58], "Zr": [3.15, 3.15, 3.15, 3.15, 3.15, 3.15]}, "guest's Bader charge, e": 1.11, "guest's Bader volume, Å³": 13.0, "guest's moment, μB": 0.0, "relaxation volume, Å³": 1.5, "those distances in the perfect crystal, Å": {"B": [2.55, 2.55, 2.55, 2.55, 2.55, 2.55, 2.55, 2.55, 2.55, 2.55, 2.55, 2.55], "Zr": [3.17, 3.17, 3.17, 3.17, 3.17, 3.17]}, "guest's distance from the site, Å": 0.0, "largest move of a host atom, Å": 0.04, "strain energy of the fixed cell, eV": 0.0, "atoms around the guest (x y z from it, Å)": "B -1.59 0.92 -1.82; B 0.00 -1.84 -1.82; B 0.00 -1.83 1.82; B 1.59 -0.92 -1.82; B -1.59 -0.92 -1.82; B -1.59 -0.92 1.82; B 1.59 -0.92 1.82; B 0.00 1.84 -1.82; B -1.59 0.92 1.82; B 1.59 0.92 -1.82; B 0.00 1.84 1.82; B 1.59 0.92 1.82; Zr -1.57 -2.72 0.00; Zr 1.57 2.73 0.00; Zr -3.15 0.00 0.00; Zr 1.58 -2.73 0.00; Zr -1.57 2.73 0.00; Zr 3.15 0.00 0.00"}}, "on the B site": {"solution energy, eV": {"against pure B": {"r²SCAN": 6.62, "PBEsol": 6.6, "RPBE": 6.78, "optB86b-vdW": 6.64}, "Zr-rich": {"r²SCAN": 5.02, "PBEsol": 4.98, "RPBE": 5.29, "optB86b-vdW": 5.06}, "B-rich": {"r²SCAN": 6.62, "PBEsol": 6.6, "RPBE": 6.78, "optB86b-vdW": 6.64}}, "agreement": "r²SCAN, PBEsol, RPBE and optB86b-vdW put its value against pure B from 6.60 to 6.78 eV, a spread of 3% of r²SCAN's value.", "in r²SCAN": {"guest's nearest atoms' distances, Å": {"B": [2.11, 2.11, 2.11], "Zr": [2.68, 2.68, 2.68, 2.68, 2.68, 2.68]}, "guest's Bader charge, e": -0.54, "guest's Bader volume, Å³": 15.9, "guest's moment, μB": 0.0, "relaxation volume, Å³": 18.9, "those distances in the perfect crystal, Å": {"B": [1.83, 1.83, 1.83]}, "guest's distance from the site, Å": 0.0, "largest move of a host atom, Å": 0.28, "strain energy of the fixed cell, eV": 0.14, "atoms around the guest (x y z from it, Å)": "B 1.82 1.05 0.00; B -1.82 1.05 0.00; B 0.00 -2.11 0.00; Zr 0.00 1.92 -1.87; Zr 0.00 1.92 1.87; Zr 1.66 -0.96 -1.87; Zr -1.66 -0.96 -1.87; Zr 1.66 -0.96 1.87; Zr -1.66 -0.96 1.87; B 3.22 0.01 0.00; B 1.62 2.78 0.00; B 1.60 -2.80 0.00; B -1.62 2.78 0.00; B -3.22 0.01 0.00; B -1.60 -2.80 0.00"}}, "added, as an interstitial": {"solution energy, eV": {"r²SCAN": 11.42, "PBEsol": 11.46, "RPBE": 11.39, "optB86b-vdW": 11.31}, "agreement": "r²SCAN, PBEsol, RPBE and optB86b-vdW put it from 11.31 to 11.46 eV, a spread of 1% of r²SCAN's value.", "in r²SCAN": {"form": "The guest is on a site of B, 0.01 Å from its centre. Empty or shared site: B (1.8 Å from the guest). An atom of B (2.2 Å from the guest) lies off the sites, 1.44 Å from an atom of B. An atom of B (2.2 Å from the guest) lies off the sites, 1.44 Å from an atom of B.", "guest's nearest atoms' distances, Å": {"B": [2.12, 2.12, 2.19, 2.19], "Zr": [2.68, 2.68, 2.72, 2.72, 2.72, 2.72]}, "guest's moment, μB": 0.0, "relaxation volume, Å³": 31.6, "atoms around the guest (x y z from it, Å)": "B 1.83 1.07 0.00; B -0.02 -2.12 0.00; B -1.43 1.66 0.00; B -2.15 0.41 0.00; Zr 1.66 -0.96 1.88; Zr 1.66 -0.96 -1.88; Zr 0.06 1.96 1.88; Zr -1.67 -1.03 1.88; Zr 0.06 1.96 -1.88; Zr -1.67 -1.03 -1.88; B 3.21 0.02 0.00; B 1.59 -2.79 0.00; B -1.61 -2.84 0.00; B 1.65 2.81 0.00; B -1.47 3.16 0.00; B -3.47 -0.31 0.00", "strain energy of the fixed cell, eV": 0.38}}}, "compared": {"Zr-rich": {"lowest of these sites": {"r²SCAN": "B site", "PBEsol": "B site", "RPBE": "B site", "optB86b-vdW": "B site"}, "each route's highest saddle over the guest on its lowest site, eV": {"as an interstitial": {"r²SCAN": 10.42, "PBEsol": 10.67, "RPBE": 9.92, "optB86b-vdW": 10.33}, "by Zr vacancies": {"r²SCAN": 10.94, "PBEsol": 11.66, "RPBE": 10.32, "optB86b-vdW": 11.09}}, "lowest of these routes": {"r²SCAN": "as an interstitial", "PBEsol": "as an interstitial", "RPBE": "as an interstitial", "optB86b-vdW": "as an interstitial"}}, "B-rich": {"lowest of these sites": {"r²SCAN": "Zr site", "PBEsol": "Zr site", "RPBE": "Zr site", "optB86b-vdW": "Zr site"}, "each route's highest saddle over the guest on its lowest site, eV": {"as an interstitial": {"r²SCAN": 12.96, "PBEsol": 13.17, "RPBE": 12.53, "optB86b-vdW": 12.81}, "by Zr vacancies": {"r²SCAN": 7.08, "PBEsol": 7.68, "RPBE": 6.95, "optB86b-vdW": 7.26}}, "lowest of these routes": {"r²SCAN": "by Zr vacancies", "PBEsol": "by Zr vacancies", "RPBE": "by Zr vacancies", "optB86b-vdW": "by Zr vacancies"}}}, "notes_on_the_results": {"doubts": ["The route as an interstitial has doubts, which its own record lists.", "The route by Zr vacancies has doubts, which its own record lists."]}, "run_times": ["r²SCAN relaxation of the perfect supercell, in our DFT code (192 atoms): 78 s on 16 vCPUs (AMD EPYC).", "r²SCAN single points at the full cutoff, on the fine mesh with a search for lower electronic states, and on the coarse mesh, in our DFT code (192 atoms): 706 s on 16 vCPUs (Intel Xeon).", "single points in PBEsol, RPBE, optB86b-vdW, in our DFT code (192 atoms): 275 s on 8 vCPUs (AMD EPYC).", "relaxations of a reference crystal or molecule in each functional, in our DFT code, 8 runs (2 to 36 atoms): 6 to 49 s each on 8 vCPUs (AMD EPYC).", "a search for single sites' forms with the learned potential PET-OMat-S 1.0, which only proposes structures, 2 runs (192 atoms): 101 to 112 s each on 4 vCPUs (Intel Xeon).", "r²SCAN relaxations of one site, in our DFT code, 2 runs (192 atoms): 103 to 131 s each on 8 vCPUs (AMD EPYC 9755, Intel Xeon 6975P-C).", "r²SCAN single points at the full cutoff, on the fine mesh with a search for lower electronic states, and on the coarse mesh, in our DFT code, 4 runs (192 to 193 atoms): 29 to 33 s each on one H100.", "single points in PBEsol, RPBE, optB86b-vdW, in our DFT code, 3 runs (192 to 193 atoms): 11 to 17 s each on one H100.", "a search for forms and paths with the learned potential PET-OMat-S 1.0, which only proposes structures, 2 runs (193 atoms): 7,413 to 7,415 s each on 8 vCPUs (AMD EPYC).", "a stretch of the search for the lowest path, which is many r²SCAN relaxations and elastic bands, in our DFT code, 2 runs (193 atoms): 1,333 to 2,218 s each on one H100.", "a search for forms and paths with the learned potential PET-MAD-S 1.6, which only proposes structures (193 atoms): 15,045 s on 8 vCPUs (AMD EPYC)."]}